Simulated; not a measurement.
{"material": "amorphous Hf₀.₇Ta₀.₃O₁.₃₁N₀.₅₆ on monolayer MoS₂", "family": "amorphous insulators on monolayer channels", "design": {"channel": "MoS2", "host": "Hf", "guest": "Ta", "share": 0.3, "nitrogen": 0.3}, "what": "one periodic stack of amorphous Hf₀.₇Ta₀.₃O₁.₃₁N₀.₅₆ and monolayer MoS₂, with two interfaces", "formula": "Hf28Mo12Ta12H8N24O54S24", "method": "A stack is periodic, with one perfect trigonal prismatic sheet of 12 formula units between the two faces of a film of the insulator. The film was melted and quenched alone by the learned potential PET-MAD, with every mass set to 25 u, and four hydrogens on each face, which extra anions balance (two H₂O in an oxide). Restraints kept it within 21 Å, the anions apart, and each hydrogen on an anion near its face. That potential, with D3's dispersion, laid the sheet on the film and set the stack's height. Then r²SCAN+rVV10 relaxed its atoms for up to about eight steps at Γ, and r²SCAN at one other k-point lined up the sheet and the film's middle by the potentials at their atoms. The insulator's edges are medians over 6 cells of the glass alone, which PET-MAD quenched and r²SCAN relaxed. They are from PBE0 with 1/ε∞ of exact exchange, in one snapshot of PET-MAD's zero-point and 300 K vibrations. The sheet is cut from the 2H crystal, as r²SCAN+rVV10 relaxes that. Its edges are the free sheet's in HSE06, each moved as spin–orbit coupling moves r²SCAN's. The code is our DFT code, but for the crystal, the spin–orbit shifts and the glass's ε∞, which are VASP's.", "check_against_measurements": {"summary": "This method failed its check, against 20 barriers for holes by photoemission on MoS₂ and WS₂ of one or more layers. A change of insulator was 1.31 eV off (root mean square), where 0.5 was allowed and predicting no change gives 1.28. The values were 1.0 eV off, and the worst, one each of TiO₂ and ZnO, 2.5 eV. Three changes of channel on silica were 0.95 eV off, against 0.57. Six conduction edges by internal photoemission were from 0.4 eV too low to 1.4 eV too high. These figures are from before hydrogen was tethered to the anions in the melt. The channel's gap, which the barrier for electrons subtracts, is unchecked, as are the density, the permittivity and the bonds.", "properties": {}}, "caveats": ["The barriers rest on the dipoles of the film's faces, which the potential and the assumed amount of hydrogen set, and the standard errors leave that out. The potential feels no long-range field, and nothing keeps a film unpolarised. So a stack's barriers are for the film's middle, between faces whose own can differ by 2 eV. An insulator that is grown on a sheet may meet it quite differently, and its screening of the sheet's gap isn't included.", "A stack has a gap if r²SCAN gives it over 0.3 eV at its one k-point. The others are averaged in, and the mean is unsound if they are the majority.", "By our own rule, a cell is partly crystallised if its cations' strongest Bragg peak is over half a perfect crystal's. Glassy ones have 0.15 to 0.4 of it, and some lie between.", "The hybrid's gaps of these glasses can miss those of real films by about 2 eV either way. Silica's is 9.9 eV against a measured 8.9 (Afanas'ev and Stesmans, 2000).", "The quick quench leaves defects in some films, such as molecules of water, or silicon with under four anions."], "against_photoemission": "This very pair wasn't compared. In the check's HfO₂ on multilayer MoS₂, the barrier for holes is 0.19 eV above the median of 2 series of measurements (whose values span 0.2 eV). Nitrogen moves the valence edge, and this design may miss by another amount.", "this_stack": {"electron_barrier_ev": 1.185, "hole_barrier_ev": 0.707, "r2scan_gap_at_one_k_point_ev": 1.827}, "mean_of_all_stacks": {"electron_barrier_ev": 1.289, "hole_barrier_ev": 0.604, "percent_with_a_gap": 100.0}, "partly_crystallised": false, "strongest_bragg_peak_of_the_cations": 0.315, "closest_pair_across_without_hydrogen": {"atoms": "S–O", "angstrom": 3.03}, "hydrogens_on_no_anion": 0, "oxygens_with_two_or_more_hydrogens": 0, "quench_ps": 14.1, "structure_from_learned_potential": {"lattice_angstrom": [[11.0, 0.0, 0.0], [-5.5, 9.526, 0.0], [0.0, 0.0, 26.503]], "sites_fractional": [["Mo", 0.1655, 0.6697, 0.0589], ["S", 0.8322, 0.3354, 0.0024], ["S", 0.8323, 0.336, 0.1186], ["Mo", 0.3321, 0.0039, 0.0587], ["S", 0.9982, 0.6693, 0.0007], ["S", 0.9998, 0.6708, 0.1181], ["Mo", 0.1653, 0.1692, 0.0593], ["S", 0.8334, 0.8372, 0.0004], ["S", 0.8327, 0.8363, 0.1178], ["Mo", 0.3315, 0.5014, 0.0587], ["S", 0.9987, 0.1696, 0.001], ["S", 0.9991, 0.169, 0.1183], ["Mo", 0.4994, 0.8373, 0.0587], ["S", 0.1644, 0.5018, 0.0005], ["S", 0.1667, 0.504, 0.1178], ["Mo", 0.4992, 0.336, 0.0592], ["S", 0.1651, 0.0032, 0.0004], ["S", 0.1658, 0.0033, 0.1178], ["Mo", 0.6679, 0.6697, 0.0587], ["S", 0.3322, 0.3351, 0.0004], ["S", 0.3321, 0.3362, 0.1177], ["Mo", 0.8324, 0.0027, 0.0595], ["S", 0.4997, 0.6694, 0.0002], ["S", 0.5004, 0.6687, 0.116], ["Mo", 0.6649, 0.1687, 0.0599], ["S", 0.3322, 0.8369, 0.0], ["S", 0.3317, 0.8382, 0.1169], ["Mo", 0.8321, 0.5029, 0.0599], ["S", 0.5002, 0.1701, 0.0007], ["S", 0.498, 0.1694, 0.118], ["Mo", 0.999, 0.8367, 0.0592], ["S", 0.6665, 0.5022, 0.0006], ["S", 0.665, 0.5033, 0.1179], ["Mo", 0.9994, 0.3356, 0.06], ["S", 0.6668, 0.0041, 0.0007], ["S", 0.6653, 0.0021, 0.1182], ["N", 0.6585, 0.7723, 0.4092], ["O", 0.9838, 0.3766, 0.6217], ["Hf", 0.1479, 0.876, 0.623], ["O", 0.5103, 0.9978, 0.4116], ["O", 0.0482, 0.2552, 0.4604], ["Hf", 0.9408, 0.2794, 0.3191], ["O", 0.1098, 0.0285, 0.6553], ["Hf", 0.8681, 0.827, 0.4264], ["Hf", 0.1968, 0.2004, 0.4351], ["O", 0.5056, 0.7508, 0.6996], ["O", 0.4435, 0.6153, 0.4782], ["Hf", 0.6657, 0.4052, 0.31], ["O", 0.9023, 0.0922, 0.6695], ["O", 0.7575, 0.3139, 0.4347], ["Ta", 0.5979, 0.4287, 0.5318], ["O", 0.6992, 0.4839, 0.2415], ["Hf", 0.2075, 0.5668, 0.367], ["O", 0.95, 0.3128, 0.7375], ["N", 0.0809, 0.3798, 0.822], ["N", 0.9584, 0.5699, 0.4935], ["N", 0.6925, 0.6863, 0.6302], ["O", 0.6767, 0.1106, 0.7231], ["O", 0.9348, 0.8042, 0.5892], ["Ta", 0.1347, 0.8174, 0.7344], ["O", 0.3335, 0.0817, 0.6113], ["N", 0.5456, 0.1489, 0.5193], ["Ta", 0.8675, 0.2173, 0.4355], ["Ta", 0.6951, 0.0047, 0.7726], ["Hf", 0.2038, 0.4845, 0.631], ["O", 0.0063, 0.0375, 0.4095], ["O", 0.732, 0.7442, 0.2681], ["O", 0.143, 0.471, 0.5378], ["O", 0.6022, 0.8608, 0.5337], ["N", 0.8656, 0.5407, 0.3357], ["N", 0.2084, 0.5459, 0.7034], ["Hf", 0.6185, 0.3706, 0.7418], ["O", 0.8661, 0.0418, 0.5625], ["O", 0.8499, 0.9797, 0.7592], ["O", 0.4777, 0.2629, 0.6808], ["O", 0.381, 0.4586, 0.6553], ["N", 0.9847, 0.7178, 0.6881], ["O", 0.5214, 0.8508, 0.7889], ["Hf", 0.8953, 0.5242, 0.4135], ["O", 0.4162, 0.7567, 0.2123], ["O", 0.9218, 0.819, 0.352], ["Hf", 0.5384, 0.8429, 0.4496], ["N", 0.1, 0.6665, 0.3946], ["O", 0.739, 0.3944, 0.6703], ["Ta", 0.3504, 0.6993, 0.7541], ["O", 0.6459, 0.6156, 0.5296], ["N", 0.2332, 0.1786, 0.3538], ["N", 0.7454, 0.424, 0.5745], ["Hf", 0.2956, 0.2346, 0.6458], ["N", 0.4575, 0.3214, 0.5794], ["Hf", 0.6146, 0.0741, 0.3378], ["O", 0.7701, 0.6078, 0.4311], ["O", 0.7512, 0.1263, 0.8262], ["O", 0.1928, 0.6738, 0.302], ["Hf", 0.2547, 0.8537, 0.429], ["O", 0.0936, 0.9592, 0.7565], ["Hf", 0.3293, 0.1085, 0.533], ["Ta", 0.3271, 0.6379, 0.525], ["O", 0.8728, 0.2668, 0.523], ["Hf", 0.8759, 0.3363, 0.8209], ["O", 0.0003, 0.397, 0.3904], ["N", 0.1892, 0.1719, 0.513], ["O", 0.3322, 0.5409, 0.7853], ["O", 0.4291, 0.292, 0.2819], ["O", 0.1334, 0.9549, 0.2844], ["Ta", 0.0095, 0.7639, 0.5225], ["Ta", 0.0209, 0.0572, 0.7146], ["O", 0.4122, 0.6161, 0.3123], ["N", 0.8105, 0.1339, 0.3711], ["O", 0.8769, 0.8383, 0.5032], ["N", 0.1758, 0.242, 0.7207], ["N", 0.1902, 0.8974, 0.5438], ["N", 0.4675, 0.2428, 0.7905], ["N", 0.5151, 0.3616, 0.4646], ["Ta", 0.549, 0.6167, 0.6788], ["N", 0.0311, 0.647, 0.591], ["N", 0.3381, 0.7887, 0.4912], ["O", 0.5922, 0.8857, 0.315], ["O", 0.3181, 0.4199, 0.4047], ["Hf", 0.0531, 0.7376, 0.3289], ["Hf", 0.3478, 0.3876, 0.3275], ["O", 0.7835, 0.4173, 0.7806], ["Ta", 0.9476, 0.4733, 0.5537], ["Hf", 0.0347, 0.0284, 0.3298], ["O", 0.5366, 0.2085, 0.3572], ["O", 0.2445, 0.9201, 0.3604], ["O", 0.3183, 0.0741, 0.45], ["Hf", 0.8392, 0.2287, 0.6709], ["O", 0.3571, 0.6564, 0.5955], ["O", 0.4418, 0.992, 0.2862], ["O", 0.1611, 0.4006, 0.3171], ["Hf", 0.7535, 0.8183, 0.5636], ["Hf", 0.3977, 0.7871, 0.2807], ["O", 0.8587, 0.3978, 0.8862], ["N", 0.6686, 0.1438, 0.6172], ["O", 0.1688, 0.2901, 0.6055], ["Hf", 0.6245, 0.7179, 0.3289], ["Ta", 0.1493, 0.3915, 0.7524], ["N", 0.7476, 0.249, 0.2888], ["Hf", 0.0478, 0.22, 0.5416], ["Hf", 0.8444, 0.6126, 0.6356], ["Hf", 0.5364, 0.1888, 0.4437], ["N", 0.2109, 0.7364, 0.7784], ["Hf", 0.6887, 0.0833, 0.5441], ["Hf", 0.5476, 0.5424, 0.4278], ["O", 0.3697, 0.7376, 0.3966], ["O", 0.9638, 0.1289, 0.2904], ["O", 0.0608, 0.831, 0.4522], ["Hf", 0.3334, 0.0918, 0.311], ["Ta", 0.5924, 0.2649, 0.6208], ["O", 0.7265, 0.0449, 0.4662], ["O", 0.6158, 0.5491, 0.7298], ["N", 0.5642, 0.5074, 0.3508], ["O", 0.2682, 0.8866, 0.6831], ["H", 0.4541, 0.7246, 0.1859], ["H", 0.6295, 0.4481, 0.2152], ["H", 0.73, 0.2345, 0.2508], ["H", 0.7443, 0.673, 0.2507], ["H", 0.8567, 0.3999, 0.9223], ["H", 0.1458, 0.4281, 0.8515], ["H", 0.3649, 0.1792, 0.7821], ["H", 0.4814, 0.2371, 0.828]]}, "structure_after_r2scan": {"lattice_angstrom": [[11.0, 0.0, 0.0], [-5.5, 9.526, 0.0], [0.0, 0.0, 26.503]], "sites_fractional": [["Mo", 0.2253, 0.7392, 0.0607], ["S", 0.8918, 0.4066, 0.0025], ["S", 0.8919, 0.4057, 0.1199], ["Mo", 0.3916, 0.0726, 0.0606], ["S", 0.0584, 0.7392, 0.002], ["S", 0.059, 0.7396, 0.1199], ["Mo", 0.2248, 0.2389, 0.0608], ["S", 0.8928, 0.9066, 0.0015], ["S", 0.8916, 0.9056, 0.1195], ["Mo", 0.3914, 0.572, 0.0604], ["S", 0.0583, 0.2389, 0.0017], ["S", 0.058, 0.2386, 0.1197], ["Mo", 0.5583, 0.9064, 0.0603], ["S", 0.2247, 0.5722, 0.0016], ["S", 0.2246, 0.5715, 0.1193], ["Mo", 0.5586, 0.4062, 0.0607], ["S", 0.2249, 0.0726, 0.0018], ["S", 0.2251, 0.0725, 0.1198], ["Mo", 0.7263, 0.7394, 0.06], ["S", 0.3915, 0.4052, 0.0017], ["S", 0.3917, 0.406, 0.1197], ["Mo", 0.8915, 0.0724, 0.0606], ["S", 0.5584, 0.7392, 0.0014], ["S", 0.5603, 0.7394, 0.1181], ["Mo", 0.7248, 0.239, 0.0609], ["S", 0.3912, 0.9059, 0.0015], ["S", 0.3918, 0.9066, 0.1194], ["Mo", 0.8919, 0.5729, 0.0611], ["S", 0.5587, 0.2394, 0.0018], ["S", 0.5581, 0.2393, 0.1198], ["Mo", 0.0586, 0.906, 0.0608], ["S", 0.7256, 0.5719, 0.0015], ["S", 0.7252, 0.5735, 0.1195], ["Mo", 0.0585, 0.4054, 0.0607], ["S", 0.7251, 0.0733, 0.0016], ["S", 0.7245, 0.0721, 0.1196], ["N", 0.6451, 0.7549, 0.4091], ["O", 0.9727, 0.3573, 0.6199], ["Hf", 0.1286, 0.8527, 0.6243], ["O", 0.4986, 0.9839, 0.4108], ["O", 0.0373, 0.2402, 0.4617], ["Hf", 0.9272, 0.2629, 0.3195], ["O", 0.0948, 0.0101, 0.6541], ["Hf", 0.8551, 0.8095, 0.4258], ["Hf", 0.1844, 0.1851, 0.4356], ["O", 0.5109, 0.7476, 0.7081], ["O", 0.4254, 0.6023, 0.4758], ["Hf", 0.6538, 0.3865, 0.3112], ["O", 0.8902, 0.0813, 0.6659], ["O", 0.7437, 0.2973, 0.4358], ["Ta", 0.5779, 0.4059, 0.5312], ["O", 0.6812, 0.4551, 0.2409], ["Hf", 0.1955, 0.5478, 0.3683], ["O", 0.9332, 0.302, 0.736], ["N", 0.052, 0.339, 0.8211], ["N", 0.9464, 0.5522, 0.495], ["N", 0.6696, 0.669, 0.6281], ["O", 0.6583, 0.0844, 0.7191], ["O", 0.9103, 0.7787, 0.5887], ["Ta", 0.1068, 0.7977, 0.7361], ["O", 0.3217, 0.0609, 0.6113], ["N", 0.5356, 0.1405, 0.5202], ["Ta", 0.8563, 0.203, 0.436], ["Ta", 0.6569, 0.9517, 0.7612], ["Hf", 0.1973, 0.4663, 0.6286], ["O", 0.9937, 0.0203, 0.4098], ["O", 0.7032, 0.7142, 0.2633], ["O", 0.1445, 0.4736, 0.5422], ["O", 0.5781, 0.8368, 0.5325], ["N", 0.8512, 0.5234, 0.3373], ["N", 0.202, 0.5305, 0.7011], ["Hf", 0.6018, 0.3497, 0.7398], ["O", 0.8472, 0.0188, 0.56], ["O", 0.8146, 0.9272, 0.7472], ["O", 0.4634, 0.239, 0.6792], ["O", 0.3681, 0.436, 0.6563], ["N", 0.9594, 0.7062, 0.6881], ["O", 0.4779, 0.8357, 0.79], ["Hf", 0.8808, 0.5077, 0.4154], ["O", 0.4034, 0.7366, 0.2123], ["O", 0.9021, 0.801, 0.3501], ["Hf", 0.526, 0.8278, 0.4477], ["N", 0.0856, 0.6474, 0.3944], ["O", 0.7243, 0.3693, 0.6692], ["Ta", 0.3182, 0.6793, 0.7549], ["O", 0.6223, 0.5926, 0.5269], ["N", 0.222, 0.1639, 0.3548], ["N", 0.7283, 0.4079, 0.5745], ["Hf", 0.2819, 0.2149, 0.645], ["N", 0.4371, 0.3004, 0.5788], ["Hf", 0.6006, 0.0549, 0.3383], ["O", 0.7547, 0.5889, 0.4316], ["O", 0.7374, 0.07, 0.8157], ["O", 0.18, 0.6583, 0.3021], ["Hf", 0.2403, 0.835, 0.4286], ["O", 0.0795, 0.9483, 0.757], ["Hf", 0.311, 0.0857, 0.5328], ["Ta", 0.3315, 0.64, 0.5279], ["O", 0.8603, 0.25, 0.5234], ["Hf", 0.8433, 0.2796, 0.8173], ["O", 0.9884, 0.3796, 0.3914], ["N", 0.1697, 0.1474, 0.5131], ["O", 0.302, 0.5251, 0.7885], ["O", 0.4128, 0.2743, 0.2816], ["O", 0.1219, 0.9435, 0.2838], ["Ta", 0.9909, 0.7432, 0.523], ["Ta", 0.9982, 0.0333, 0.7119], ["O", 0.3993, 0.6012, 0.3144], ["N", 0.7978, 0.1185, 0.3716], ["O", 0.858, 0.8158, 0.5023], ["N", 0.1501, 0.222, 0.7204], ["N", 0.1704, 0.8762, 0.5458], ["N", 0.4388, 0.2389, 0.7872], ["N", 0.4927, 0.3411, 0.4635], ["Ta", 0.5314, 0.6038, 0.6783], ["N", 0.0102, 0.6273, 0.5937], ["N", 0.3303, 0.7838, 0.4924], ["O", 0.5807, 0.8682, 0.315], ["O", 0.3021, 0.4082, 0.4038], ["Hf", 0.0407, 0.7193, 0.3291], ["Hf", 0.3337, 0.3721, 0.327], ["O", 0.7518, 0.3731, 0.7825], ["Ta", 0.9325, 0.4563, 0.5564], ["Hf", 0.0227, 0.0127, 0.3305], ["O", 0.5246, 0.1943, 0.3576], ["O", 0.2255, 0.9037, 0.3609], ["O", 0.3038, 0.0538, 0.4507], ["Hf", 0.8244, 0.215, 0.6697], ["O", 0.3598, 0.643, 0.6001], ["O", 0.4269, 0.9723, 0.288], ["O", 0.1478, 0.3861, 0.3165], ["Hf", 0.7333, 0.7957, 0.5617], ["Hf", 0.3852, 0.7682, 0.2817], ["O", 0.8166, 0.3174, 0.8855], ["N", 0.6554, 0.1232, 0.6157], ["O", 0.1573, 0.2701, 0.6039], ["Hf", 0.6158, 0.7006, 0.3284], ["Ta", 0.1293, 0.3725, 0.7519], ["N", 0.7334, 0.2303, 0.2896], ["Hf", 0.0304, 0.198, 0.5422], ["Hf", 0.8176, 0.5932, 0.6366], ["Hf", 0.521, 0.1732, 0.4432], ["N", 0.1667, 0.6991, 0.7787], ["Hf", 0.6729, 0.0652, 0.5428], ["Hf", 0.5306, 0.5259, 0.4283], ["O", 0.3542, 0.7257, 0.3964], ["O", 0.9516, 0.1124, 0.2911], ["O", 0.0429, 0.8082, 0.452], ["Hf", 0.3199, 0.0756, 0.3108], ["Ta", 0.5734, 0.2391, 0.6187], ["O", 0.712, 0.0284, 0.4657], ["O", 0.6137, 0.5345, 0.7226], ["N", 0.5502, 0.4915, 0.3507], ["O", 0.2452, 0.86, 0.6861], ["H", 0.4782, 0.7368, 0.1931], ["H", 0.6025, 0.4081, 0.2183], ["H", 0.7145, 0.2147, 0.2517], ["H", 0.7167, 0.6429, 0.2467], ["H", 0.8382, 0.3714, 0.916], ["H", 0.1128, 0.3834, 0.8521], ["H", 0.336, 0.1754, 0.7784], ["H", 0.4499, 0.2328, 0.825]]}, "definitions": "The barrier for holes is the channel's valence edge less the insulator's, and that for electrons is the insulator's conduction edge less the channel's. By our own rule, the glass's valence edge passes over one filled level for every 20 anions, which in oxides usually puts it 0.2 to 0.7 eV under the highest, and with nitrogen can put it further. Its conduction edge passes over up to as many empty levels that are spread over fewer than ten atoms.", "run_times": ["r²SCAN and HSE06 on the channel in our DFT code, 2 runs (3 to 12 atoms): 8 to 30 s each on 16 vCPUs (AMD EPYC, Intel Xeon).", "melt, quench and vibrations of the glass with PET-MAD, 6 runs (106 atoms): 1,118 to 2,559 s each on 4 vCPUs (AMD EPYC, Intel Xeon).", "r²SCAN relaxation of the glass in our DFT code, 6 runs (106 atoms): 169 to 480 s each on 16 vCPUs (AMD EPYC).", "levels of the glass in our DFT code, once with HSE06 and twice with dielectric-dependent PBE0, 6 runs (106 atoms): 411 to 628 s each on 16 vCPUs (AMD EPYC).", "melt and quench of the film with PET-MAD, 16 runs (126 atoms): 1,849 to 2,715 s each on 4 vCPUs (AMD EPYC).", "relaxation of the sheet on the film with PET-MAD and D3, 16 runs (162 atoms): 341 to 681 s each on 4 vCPUs (AMD EPYC, Intel Xeon).", "r²SCAN+rVV10 relaxation of the stack in our DFT code, 16 runs (162 atoms): 91 to 191 s each on 16 vCPUs (AMD EPYC)."]}